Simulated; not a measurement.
{"formula": "Tl2CeGeSe4", "space_group": "P2/m", "property": "orbital make-up of the electronic states", "method": {"name": "r²SCAN+rVV10, with Löwdin's projections of the states", "program": "our DFT code", "known_error": "In our tests on 61 crystals, our DFT code and VASP agreed within 0.05 eV on a centre and 1 point on a share nine times in ten, but another choice of orbitals often changes a share by 10 to 60% of itself, and typically moves a centre by 0.1 eV, or by 0.3 for an early metal's d and 0.7 for a metal's p."}, "notes": ["Our DFT code projects the states on free atoms' orbitals, made orthogonal by Löwdin's method, and our own script averages over energy, so counts and shares are approximate.", "A shell's centre is the mean energy of the middle 80% of its filled states, over all its element's atoms, and its marks are the means around their 10% and 90% points. Its count includes its share of the bonds, so a formally empty shell has one too.", "Energies are from the valence-band top, and states are counted down to −12 eV, or −17 for Tl 6s, Tl 6p, Ce 5d, Ge 4s, Ge 4p and Se 4p. A shell may have gaps between its marks, so its centre is a mean and needn't be a level. Weight in a distant band can pull a mark far out, and the centre too.", "The shares of the highest filled and the lowest empty state are means over any states that are degenerate with them. Those within 0.3 eV can differ, since a flatter band nearby can outweigh that state.", "The rest of the states lies in shells that aren't named, such as most elements' outer s, or in no orbital, as between the atoms. Most metals' empty p shells aren't projected on, so their neighbours' counts and shares take in part of that weight.", "The d shell of Ce is wide enough to take in part of the neighbours' states, so its weight in the filled states can be too high.", "These states are calculated without spin–orbit coupling, which would split Ce 4f, Se 4p and Tl 6p, and could mix or swap the make-up of the band edges.", "The remaining notes are on the crystal's structure and ground state.", "r²SCAN leaves the 4f electron of trivalent Ce at the Fermi level, which can make an insulator a metal. A partly filled 4f shell has several states in r²SCAN, and a calculation can end in one that is up to 0.1 eV per atom above the lowest.", "The ground state's two gaps alone don't show whether spin–orbit coupling has inverted the bands.", "With spin–orbit coupling a gap in r²SCAN+rVV10 is usually too narrow, unless the bands are inverted, so it needn't be nearer the real one than the gap without."], "caution": "The crystal's structure or ground state is in some doubt; see the notes after the results.", "structure": {"cell": {"a": 7.188, "b": 4.175, "c": 7.854, "beta": 107.42}, "sites": [["Tl", "1a", 0, 0, 0], ["Tl", "1e", 0.5, 0.5, 0], ["Ce", "1f", 0, 0.5, 0.5], ["Ge", "1g", 0.5, 0, 0.5], ["Se", "2m", 0.2386, 0, 0.7054], ["Se", "2n", 0.2648, 0.5, 0.2986]], "relaxed_in": "r²SCAN+rVV10", "starting_structure": "a calculated one from the Alexandria database"}, "values": {"filled_shells": {"Tl 6s": {"electrons_per_atom": 1.9, "centre_eV": -4.61, "lower_mark_eV": -5.9, "upper_mark_eV": -1.0}, "Tl 6p": {"electrons_per_atom": 1.0, "centre_eV": null, "lower_mark_eV": null, "upper_mark_eV": -1.3}, "Ce 5d": {"electrons_per_atom": 2.1, "centre_eV": null, "lower_mark_eV": null, "upper_mark_eV": -0.8}, "Ce 4f": {"electrons_per_atom": 1.0, "centre_eV": -1.14, "lower_mark_eV": -2.2, "upper_mark_eV": -0.3}, "Ge 4s": {"electrons_per_atom": 1.9, "centre_eV": -6.44, "lower_mark_eV": -9.7, "upper_mark_eV": -0.4}, "Ge 4p": {"electrons_per_atom": 1.8, "centre_eV": null, "lower_mark_eV": null, "upper_mark_eV": -1.8}, "Se 4p": {"electrons_per_atom": 4.4, "centre_eV": -2.26, "lower_mark_eV": -4.7, "upper_mark_eV": -0.9}}, "shares_within_0.3_eV_of_the_valence_band_top_percent": {"Se 4p": 50, "Ge 4s": 14, "Ce 4f": 14, "Tl 6s": 9, "Ce 5d": 8, "Tl 6p": 2, "Ge 4p": 1, "the rest": 2}, "shares_within_0.3_eV_of_the_conduction_band_bottom_percent": {"Ce 4f": 96, "Se 4p": 1, "Ce 5d": 1, "Tl 6p": 1}, "shares_of_the_highest_filled_state_percent": {"Se 4p": 41, "Ce 5d": 22, "Ge 4s": 17, "Tl 6s": 17, "the rest": 2}, "shares_of_the_lowest_empty_state_percent": {"Ce 4f": 97, "Tl 6p": 2}}, "ground_state": {"method": "r²SCAN+rVV10", "program": "our DFT code", "energy_above_hull_meV_per_atom": 74, "magnetic_order": "none"}, "notes_on_the_results": {"notes": ["Part of Tl 6p lies far down, among the s bands, which pull its lower mark down to −12.6 eV, and can pull its centre too, which comes out at −4.24 eV, so neither is given as a value.", "Part of Ce 5d lies far down, among the s bands, which pull its lower mark down to −12.0 eV, and can pull its centre too, which comes out at −3.49 eV, so neither is given as a value.", "Part of Ge 4p lies far down, among the s bands, which pull its lower mark down to −11.2 eV, and can pull its centre too, which comes out at −3.81 eV, so neither is given as a value.", "The remaining notes are on the crystal's structure and ground state.", "In r²SCAN+rVV10, a gap as narrow as this crystal's is often half the real one, or less.", "Its Ce comes out tetravalent, with no moment, which is doubtful in a compound without N, O, F or Cl: in our tests Ce was trivalent in all 30 such compounds that had a gap and a measured structure, though most of their formulas ask for that. So the real crystal, if it exists, may have moments on Ce, and then a narrower gap or none, whatever the method's usual error."]}, "run_times": {"this_property": ["Our DFT code, r²SCAN+rVV10 single point with density of states (8 atoms, 140 k-points, 832-point k-mesh for the density of states): 69 s on 16 vCPUs (Intel Xeon)."]}}